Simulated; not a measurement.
{"formula": "La5Fe2Bi", "space_group": "Fmmm", "property": "Bader charges", "method": {"name": "r²SCAN, with Bader's analysis of the density", "program": "our DFT code", "known_error": "In our tests on over 100 crystals, our DFT code's and VASP's mean charges of an element differed by 0.01 e in the median, and by about 0.3 e at most, in perchlorates, where our DFT code's match a calculation with all the electrons."}, "notes": ["Sites are numbered by element in the order of the structure's list, and are given only where an element's atoms differ by 0.05 e or more.", "A Bader charge is not an oxidation state: in a salt it's usually smaller, and in an alloy it also counts how the atoms share the space.", "Our own script averages the atoms' charges, and gives any maximum of the density on a bond between two like atoms of a non-metal or metalloid to those atoms.", "Electrons between the atoms, as in an electride, count as an atom's unless the density has a maximum there.", "The values leave out spin–orbit coupling.", "The remaining notes are on the crystal's structure and ground state.", "r²SCAN puts the magnetic metals Cr, Fe and Co too low in energy beside many of their compounds, so one that has been made can seem unstable, most of all where that element is among its competing phases.", "r²SCAN can give a metal moments that are too large, or that the real one lacks, and can choose the wrong order."], "caution": "The crystal's structure or ground state is in some doubt; see the notes after the results.", "values": {"mean_charges_e": {"La": 0.92, "Fe": -1.42, "Bi": -1.74}, "charges_of_unlike_sites_e": {"La1": 0.81, "La2": 0.93, "La3": 0.95, "Fe1": -1.48, "Fe2": -1.36}, "mean_basin_volumes_Å3": {"La": 28.7, "Fe": 27.8, "Bi": 44.5}}, "structure": {"cell": {"a": 11.469, "b": 11.614, "c": 14.637}, "sites": [["La", "8e", 0.25, 0.25, 0], ["La", "16m", 0, 0.1596, 0.1277], ["La", "16n", 0.1627, 0, 0.3563], ["Fe", "8g", 0.1463, 0, 0], ["Fe", "8h", 0, 0.392, 0], ["Bi", "8f", 0.25, 0.25, 0.25]], "relaxed_in": "r²SCAN", "starting_structure": "a guess, made by putting other elements into a known structure and scaling its cell"}, "ground_state": {"method": "r²SCAN", "program": "our DFT code", "energy_above_hull_meV_per_atom": 131, "magnetic_order": "antiferromagnetic"}, "notes_on_the_results": {"notes": ["The remaining notes are on the crystal's structure and ground state.", "The crystal's relaxation began in space group I4/mcm with 16 atoms in the primitive cell, and didn't keep that symmetry.", "Started from a learned potential's guess instead, DFT relaxes the crystal into another form, with space group I4/mcm and 30.50 Å³ per atom, which is 8 meV per atom lower, and which the energy above the hull doesn't count."]}, "run_times": {"this_property": ["Our DFT code, r²SCAN single point with Bader charges (32 atoms, 108 k-points, spin-polarised): 2.4 min on 16 vCPUs (AMD EPYC)."]}}